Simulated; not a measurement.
{"formula": "Na2OsO4", "space_group": "P-62m", "property": "Seebeck coefficient against doping and temperature", "of": {"carriers": "holes"}, "method": {"name": "Boltzmann equation at a constant relaxation time, on HSE06's bands with spin–orbit coupling, as our own script fitted them to its levels and r²SCAN's", "program": "The DFT code and BoltzTraP2 26.3.1", "known_error": "In our tests on 16 doped crystals with gaps under 1 eV in r²SCAN, it missed 66 measured coefficients by 20 μV/K in the median, and nine in ten by under 70. Our checks add no k-points between the lines that a note describes, so a value can occasionally be off by several times what they show, above all where many bands cross near an edge, as in a supercell."}, "notes": ["Each mass is that of one parabolic band with as many holes and the same conductivity or Seebeck coefficient.", "While one sign of carrier conducts, the coefficient depends on how the relaxation time changes with energy, and not on its length. The second set of values has scattering in proportion to the density of states, which in doped crystals missed measurements by more, nearly always falling short, and sometimes had the wrong sign.", "Doping only moves the Fermi level in the static crystal's bands, which is crude at 10²¹ per cm³. Phonon drag and polarons are left out, and whether the crystal can be so doped or so heated isn't calculated.", "The remaining notes are on the crystal's structure and ground state.", "A real form can lie above another if it is made at high pressure or temperature. DFT can also misrank two forms, as r²SCAN puts rutile above anatase, and hcp Co above bcc."], "caution": "Some of these results are doubtful; see the notes after them.", "values": {"net_doping_per_cm3": [1e+18, 1e+19, 1e+20, 1e+21], "seebeck_coefficient_microvolt_per_K": {"300 K": [701, 503, 310, 140], "600 K": [788, 590, 392, 199], "900 K": [824, 626, 427, 230]}, "seebeck_coefficient_with_scattering_by_density_of_states_microvolt_per_K": {"300 K": [622, 425, 236, 115], "600 K": [755, 557, 362, 187], "900 K": [817, 619, 422, 233]}, "seebeck_coefficient_by_axis_microvolt_per_K": {"a": {"300 K": [null, null, null, null], "600 K": [null, null, null, null], "900 K": [null, null, null, null]}, "c": {"300 K": [703, 506, 312, 140], "600 K": [789, 591, 393, 200], "900 K": [825, 627, 428, 231]}}, "conductivity_over_relaxation_time_1e18_per_ohm_m_s": {"300 K": [0.021, 0.21, 2.0, 19], "600 K": [0.019, 0.19, 1.9, 18], "900 K": [0.018, 0.18, 1.8, 18]}, "conductivity_over_relaxation_time_by_axis_1e18_per_ohm_m_s": {"a": {"300 K": [null, null, null, null], "600 K": [null, null, null, null], "900 K": [null, null, null, null]}, "c": {"300 K": [0.06, 0.6, 5.9, 54], "600 K": [0.055, 0.55, 5.4, 53], "900 K": [0.053, 0.53, 5.3, 52]}}, "undoped_seebeck_coefficient_microvolt_per_K": {"900 K": 1010}, "undoped_seebeck_coefficient_with_scattering_by_density_of_states_microvolt_per_K": {"900 K": 1073}, "undoped_seebeck_coefficient_by_axis_microvolt_per_K": {"a": {"900 K": null}, "c": {"900 K": 1036}}, "undoped_conductivity_over_relaxation_time_1e18_per_ohm_m_s": {"900 K": 0.00046}, "undoped_conductivity_over_relaxation_time_by_axis_1e18_per_ohm_m_s": {"a": {"900 K": null}, "c": {"900 K": 0.0013}}, "undoped_carriers_of_each_sign_per_cm3": {"900 K": 2.4e+16}, "fermi_level_below_the_valence_band_top_eV": {"300 K": [-0.14, -0.08, -0.02, 0.06], "600 K": [-0.34, -0.22, -0.1, 0.03], "900 K": [-0.56, -0.38, -0.2, -0.01]}, "conductivity_mass_in_electron_masses": {"300 K": [1.4, 1.4, 1.4, 1.5], "600 K": [1.5, 1.5, 1.5, 1.6], "900 K": [1.6, 1.6, 1.6, 1.6]}, "seebeck_mass_in_electron_masses": {"300 K": [5.0, 5.0, 5.1, 5.5], "600 K": [4.9, 4.9, 4.9, 4.7], "900 K": [4.3, 4.3, 4.3, 4.1]}, "highest_power_factor_over_relaxation_time_1e10_W_per_m_K2_s": {"300 K": 36, "600 K": 71, "900 K": 93}, "doping_at_that_power_factor_per_cm3": {"300 K": 9e+20, "600 K": 1e+21, "900 K": 1e+21}, "seebeck_coefficient_at_that_power_factor_microvolt_per_K": {"300 K": 145, "600 K": 199, "900 K": 230}, "gap_of_these_bands_eV": 1.79}, "structure": {"cell": {"a": 9.495, "c": 3.159}, "sites": [["Na", "1a", 0, 0, 0], ["Na", "2d", "1/3", "2/3", 0.5], ["Na", "3g", 0.3049, 0, 0.5], ["Os", "3f", 0.6703, 0, 0], ["O", "3g", 0.5425, 0, 0.5], ["O", "3g", 0.8064, 0, 0.5], ["O", "6j", 0.2159, 0.4325, 0]], "relaxed_in": "r²SCAN", "starting_structure": "a calculated one from the Materials Project"}, "ground_state": {"method": "r²SCAN", "program": "dft", "energy_above_hull_meV_per_atom": 10, "magnetic_order": "none"}, "notes_on_the_results": {"notes": ["The bands are r²SCAN's, corrected by a fit to HSE06's own levels at 38 k-points. Near the edges the fit misses a point that is left out of it by about 2 meV, on average.", "The bands have a gap of 1.79 eV, against a gap of 0.53 eV in r²SCAN with spin–orbit coupling.", "Within 0.3 eV of their top, the valence bands have maxima at a point near k = (0, 0, 0.22) (2 valleys, in one spin–orbit branch), at a point near k = (0.5, 0, 0.22) (2 valleys, in one spin–orbit branch, 0.05 eV lower), at a point near k = (0, 0, 0.22) (2 valleys, 0.06 eV lower), at a point near k = (0.33, 0.33, 0.21) (4 valleys, in one spin–orbit branch, 0.17 eV lower) and further off at other points. Here k is in the reciprocal axes of the conventional cell. Valleys with a barrier of under 15 meV between them count as one. Where the coupling parts the spins, a valley that is named for a point may lie beside it. Where two bands cross, the interpolation can make the crossing look like a valley.", "The sums count the calculated bands' states within 1.2 eV of the band edges, with BoltzTraP2's limit on the Fermi function's argument (fd._FD_XMAX) set to 60. For the second set, our script finds the mean squared velocity at each energy in bins of 0.005 meV, on up to eight randomly shifted k-meshes.", "BoltzTraP2 interpolated the bands from 276 k-points that symmetry leaves distinct, and misses further points near the edges by about 1 meV. The crystal's lattice planes lie up to 8.2 Å apart, so each k-point near a band edge was put on a line of 16 across the zone, at right angles to those planes. As a check, the sums were repeated with lines of half as many, with other random shifts. That changes the given tables of Seebeck coefficients and conductivities by 3% or less, with a coefficient's size taken as at least 86 μV/K and at most 500. The values along an axis are null wherever it conducts under 2% as well as the best, since the fit's errors of a few meV can exceed the bands' own dispersion along it.", "The undoped values hang on the gap, and the coefficient above all on the assumption that electrons and holes have the same relaxation time. At 900 K they hold only for a perfect crystal, since a real one's defects can outnumber so few carriers. At 300 and 600 K so few carriers cross the gap that they aren't given.", "The values without an axis are for grains of all orientations side by side. It can conduct under 5% as well in the plane of a and b as it does at best, so the coefficient there is of little use.", "The highest power factor is sought among the dopings of 10¹⁷ to 10²¹ per cm³ that give the coefficient the carriers' own sign, and leave the Fermi level within 0.5 eV of the gap. At 600 and 900 K it is still rising at one of those limits.", "The remaining notes are on the crystal's structure and ground state.", "The crystal lies 10 meV per atom above another structure of this formula, one built by analogy with a form of Na₂UO₄, in space group Pba2.", "At its size, the gap in r²SCAN is typically 20 to 40% too narrow, by our tests, and can be under half the real one."]}, "run_times": {"this_property": ["r²SCAN+SOC single point with band energies, 5 runs (21 atoms, 81 k-points): from 23 s (bands at 3 k-points) to 74 s (bands at 82 k-points) on 16 vCPUs (Intel Xeon), summing to 3.8 min.", "Gaussian-process model of a hybrid's correction to the bands, 3 runs: 1 to 2 s each on 4 vCPUs (AMD EPYC), summing to 4 s.", "HSE06+SOC single point with band energies, 4 runs (21 atoms, 24 k-points, light settings): from 2.3 min (bands at 6 k-points) to 5.8 min (bands at 9 k-points) on 32 vCPUs (Intel Xeon), summing to 19 min.", "r²SCAN+SOC single point with band energies, 2 runs (21 atoms, 81 k-points, bands at 76 k-points): 1.7 min each on 16 vCPUs (Intel Xeon).", "BoltzTraP2, band interpolation and Boltzmann transport, 2 runs (21 atoms, 18 bands): 25 s (183 irreducible k-points) and 33 s (276 irreducible k-points) on 4 vCPUs (AMD EPYC).", "BoltzTraP2, band interpolation and search for valleys (21 atoms, 18 bands, 130 irreducible k-points): 4 s on 4 vCPUs (AMD EPYC).", "Together these used 12 vCPU-hours."]}}